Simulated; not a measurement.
{"step": "Si–H + H in a bond of the channel → bare Si + H₂, in a cell of charge +1", "site": "a dangling bond on Si, backed by three Si (a centre of the Pb family)", "place": "0.7 Å into the Si₀.₇₅Ge₀.₂₅ from interface 2, strained Si₀.₇₅Ge₀.₂₅(110) under SiO₂", "stack": "SiO₂ on strained Si₀.₇₅Ge₀.₂₅(110)", "series": ["H that takes the H off one passivated site (at H124, a dangling bond on Si, backed by three Si (a centre of the Pb family)) in a stack of SiO₂ on strained Si₀.₇₅Ge₀.₂₅(110), by that H", "the step X–H + H in a bond of the channel → bare X + H₂, in a cell of charge +1 (X is the site's own atom), at the dangling bonds in a stack of SiO₂ on strained Si₀.₇₅Ge₀.₂₅(110)"], "model": "The clean cell has 231 atoms and is 10.9 × 11.5 Å in the plane. It repeats 19 Å of Si₀.₇₅Ge₀.₂₅ and 12 Å of amorphous SiO₂, with no vacuum. In the plane the Si₀.₇₅Ge₀.₂₅ has r²SCAN's lattice constant of Si (a = 5.444 Å). The alloy has its share of Ge in each plane, at random, but its atoms that bond to the film's anions are all Si, and so are those that bear H. Its band edges are those of a 16-atom cell, which in r²SCAN lay within 0.06 eV (about 10% of the gap) of the mean of six random 64-atom ones. The film is one small, fully bonded network of about 2.3 g/cm³, which stands in for the glass. The channel's atoms with one, two and three bonds to O number 10, 1 and 0 at interface 1, and 10, 0 and 0 at interface 2. The cell has the bonds of a model of SiO₂ on Si(110). That is one of 48 networks that were annealed by switching bonds under a model of springs, with six H atoms on chosen sorts of site. The learned potential PET-MAD relaxed the lowest, and r²SCAN chose among eight for a low energy, a clean gap, a small field in the channel and a usual density. The cell was aged until 47 anneals and pushes with PET-MAD proposed nothing that r²SCAN put 0.01 eV lower. r²SCAN then relaxed its atoms and its period. A real interface has many local structures, and this is only one.", "method": "Plane-wave PAW DFT in our DFT code, with waves that fade out about a cutoff of 510 eV and end at 561, the one k-point (¼, ¼, ¼) and 0.01 eV of Gaussian smearing. A model of springs sketched routes for this step, with its possible partners and the sides from which they meet. A learned potential followed those, and proposed 3 routes. The meta-GGA r²SCAN took a single point at each one's top, and relaxed the ends of each, with all atoms free in a fixed lattice. It ran a climbing-image nudged elastic band of five inner images on 3 of them, and the one with about the lowest top is given, with a preference for the named bonds and for low ends. The screened hybrid HSE06 then relaxed that route's ends and band again. The values in the double range-separated hybrid HISS are single points on HSE06's structures. A charge's periodic images are removed by this study's own solution of Komsa and Pasquarello's model for layered dielectrics. A band edge is the bulk's in the same functional, lined up by the potential in its layer. Every functional's start, top and end were solved with a search for lower electronic states. This is one step at one site of one model, and another mechanism can be lower. The energies have no vibrations, tunnelling or temperature.", "known_errors": "Against 10 measured activation energies of H₂'s reaction with dangling bonds and of the H's loss, with zero-point terms, HSE06 was 0.35 eV off on average (16% of their size). That missed our marks, but beat predicting no change between like cases. The others' mean misses were: HISS 0.36 eV (17%), r²SCAN 0.39 eV (18%). At the Si and Ge of a channel, its barriers counted from H₂ in the gas were on average 0.33 eV too low (21%), and its energies to free an H atom 0.48 eV too high (18%). Some of the measured barriers count from H₂ dissolved in the oxide, which could move that first error by 0.1 eV (6%) either way. Those are all in Si, SiGe, SiC or SiO₂, and no other material's, passivant's or step's energy was checked. In 162 cases drawn at random, a wider search from another seed found a top over 0.1 eV lower in r²SCAN for 11, by up to 1.05 eV (65% of its barrier). In 124 cases, VASP's r²SCAN barrier on the same structures differed by 0.01 eV on average (0.9%). A site alone was relaxed once from the clean stack's structure, with no search for lower forms. ", "notes": ["In HSE06 and r²SCAN the end's H₂ is stretched, so it is bound to the site and not free.", "In HSE06 the program warned that an end may lie above its minimum, which would make the barrier from it too low.", "The two paths differ in whether Si8–H233 changes, so some of the functionals' spread may come from that."], "conventions": "The reaction energy is the end's less the start's. Each is this route's own local minimum, with the reactants or the products side by side, and their lowest form can lie well under it. Atoms keep their numbers in the clean stack, but for added ones and the site's own H, which follow those, and z runs across the layers. Each near atom is given in one periodic image, so a bond may cross the cell's edge. An IAO charge is an atom's charge in our DFT code's intrinsic atomic orbitals. This thin cell's gap is wider than the bulk's, so it can hold a carrier on atoms that it would leave in a thick layer.", "bonds_in_HSE06": {"broken": ["Si8–H232", "Si9–H233"], "formed": ["Si8–Si9", "H232–H233"]}, "barrier_eV": {"HSE06": 0.88, "HISS": 1.02, "r²SCAN": 0.87}, "reverse_barrier_eV": {"HSE06": 0.68, "HISS": 0.75, "r²SCAN": 0.63}, "reaction_energy_eV": {"HSE06": 0.2, "HISS": 0.27, "r²SCAN": 0.25}, "eV over the neutral dangling bond alone, H₂ in the gas and a hole at the valence edge of Si₀.₇₅Ge₀.₂₅": {"start": {"HSE06": -0.16, "HISS": -0.39, "r²SCAN": 0.07}, "top": {"HSE06": 0.72, "HISS": 0.63, "r²SCAN": 0.94}, "end": {"HSE06": 0.04, "HISS": -0.12, "r²SCAN": 0.32}}, "agreement_of_the_functionals": {"spread_of_the_barrier": "0.15 eV, or 17% of HSE06's barrier", "all_give_the_reaction_energy_one_sign": true}, "paths": {"HSE06": {"distance_along_it_angstrom": [0.0, 0.66, 1.67, 2.58, 3.14, 3.9, 4.44], "uncorrected_energy_eV": [0.0, -0.01, 0.08, 0.88, 0.36, 0.18, 0.19], "lengths_angstrom": {"Si7–H233": [3.39, 3.32, 2.87, 3.07, 3.43, 4.04, 4.03], "Si8–Si9": [3.04, 3.09, 3.0, 2.51, 2.36, 2.36, 2.36], "Si8–H232": [1.47, 1.47, 1.47, 1.57, 1.81, 1.9, 1.9], "Si9–H233": [1.62, 1.61, 1.61, 2.0, 2.55, 3.06, 3.06], "H232–H233": [2.36, 2.35, 2.09, 1.18, 0.8, 0.79, 0.79]}}, "r²SCAN": {"distance_along_it_angstrom": [0.0, 0.71, 1.36, 2.14, 2.56, 3.16, 3.48], "uncorrected_energy_eV": [0.0, 0.04, 0.16, 0.87, 0.51, 0.26, 0.24], "lengths_angstrom": {"Si7–H233": [3.38, 3.03, 2.85, 3.07, 3.33, 3.79, 4.06], "Si8–Si9": [3.05, 3.14, 2.9, 2.49, 2.38, 2.35, 2.35], "Si8–H232": [1.47, 1.47, 1.47, 1.57, 1.76, 1.88, 1.93], "Si8–H233": [1.58, 1.57, 1.6, 1.58, 1.7, 1.84, 1.89], "Si9–H233": [1.62, 1.59, 1.62, 2.03, 2.43, 2.89, 3.08], "H232–H233": [2.35, 2.22, 1.99, 1.18, 0.82, 0.79, 0.79]}}}, "hydrogen's_vibrations_in_r²SCAN": {"moving_atoms_with_all_others_held": ["H232", "H233"], "harmonic_modes_per_cm": {"start": [469, 623, 694, 846, 2004, 2259], "top": ["1119i", 493, 597, 758, 1830, 1884], "end": [326, 398, 462, 667, 876, 3704]}, "zero_point_energy_to_add_eV": {"barrier": {"H": -0.083, "D": -0.058}, "reverse_barrier": {"H": -0.054, "D": -0.038}, "reaction_energy": {"H": -0.029, "D": -0.02}}}, "rates": {"about": "Estimates as (kT/h) exp(−barrier/kT), with any zero-point term above, and with no entropy or tunnelling. They are for atoms that already lie as at that end, so the supply of a reactant isn't in them. A barrier under 0.15 eV has none, nor has a path with no top between its ends, or an end that is held or that lies over a dip. The isotope ratio is from the harmonic partition functions of the modes above. An error of 0.1 eV is a factor of 18 at 125 °C, and of 6 at 400 °C.", "forward at 125 °C": {"log10_per_second": {"HSE06": 2.8, "HISS": 1.1, "r²SCAN": 3.0}, "spread_in_decades": 1.9, "rate_over_that_with_D_for_every_moving_H": 2.2}, "forward at 400 °C": {"log10_per_second": {"HSE06": 7.2, "HISS": 6.1, "r²SCAN": 7.3}, "spread_in_decades": 1.2, "rate_over_that_with_D_for_every_moving_H": 1.7}, "reverse at 125 °C": {"log10_per_second": {"HSE06": 5.0, "HISS": 4.1, "r²SCAN": 5.6}, "spread_in_decades": 1.5, "rate_over_that_with_D_for_every_moving_H": 2.2}, "reverse at 400 °C": {"log10_per_second": {"HSE06": 8.5, "HISS": 7.9, "r²SCAN": 8.8}, "spread_in_decades": 0.9, "rate_over_that_with_D_for_every_moving_H": 1.9}}, "electrons_in_HSE06": {"gap of Si₀.₇₅Ge₀.₂₅, eV": 0.9, "start": {"iao_charges": {"H232": -0.02, "H233": -0.13, "Si8": 0.28, "Si7": 0.52, "Si9": 0.77}}, "top": {"iao_charges": {"H232": 0.05, "H233": 0.13, "Si8": 0.09, "Si7": 0.51, "Si9": 0.59}, "localised orbitals over the valence edge of Si₀.₇₅Ge₀.₂₅": [{"eV": 1.04, "spin": "both", "filling": 0.0, "largest_shares": {"H233": 0.08, "Si8": 0.07, "Si4": 0.05, "Si9": 0.04}}]}, "end": {"iao_charges": {"H232": 0.12, "H233": 0.1, "Si8": 0.14, "Si7": 0.52, "Si9": 0.57}, "localised orbitals over the valence edge of Si₀.₇₅Ge₀.₂₅": [{"eV": 1.05, "spin": "both", "filling": 0.0, "largest_shares": {"Si8": 0.17, "H232": 0.04, "Si13": 0.04, "Si19": 0.03}}]}}, "ends_in_HSE06": {"start": [{"atom": "H232", "bonds_angstrom": {"Si8": 1.47}}, {"atom": "H233", "bonds_angstrom": {"Si8": 1.58, "Si9": 1.616}, "bond_angles_degrees": [143.7]}, {"atom": "Si8", "bonds_angstrom": {"H232": 1.47, "H233": 1.58, "Si19": 2.33, "Si4": 2.336}, "bond_angles_degrees": [90.2, 101.4, 106.5, 115.1, 117.1, 119.7]}, {"atom": "Si7", "bonds_angstrom": {"O174": 1.641, "Si9": 2.313, "Si18": 2.342, "Si1": 2.375}, "bond_angles_degrees": [97.3, 109.2, 110.4, 112.0, 112.6, 114.1]}, {"atom": "Si9", "bonds_angstrom": {"O184": 1.616, "H233": 1.616, "Si7": 2.313, "Ge17": 2.39}, "bond_angles_degrees": [89.2, 101.6, 107.8, 118.2, 118.9, 119.1]}], "end": [{"atom": "H232", "bonds_angstrom": {"H233": 0.792}}, {"atom": "H233", "bonds_angstrom": {"H232": 0.792}}, {"atom": "Si8", "bonds_angstrom": {"Si4": 2.345, "Si19": 2.346, "Si9": 2.355}, "bond_angles_degrees": [113.0, 113.9, 121.8]}, {"atom": "Si7", "bonds_angstrom": {"O174": 1.653, "Si9": 2.326, "Si18": 2.343, "Si1": 2.372}, "bond_angles_degrees": [105.5, 107.4, 108.7, 110.2, 111.9, 112.9]}, {"atom": "Si9", "bonds_angstrom": {"O184": 1.637, "Si7": 2.326, "Si8": 2.355, "Ge17": 2.416}, "bond_angles_degrees": [98.1, 104.2, 112.7, 113.1, 113.9, 115.3]}]}, "near_atoms_in_HSE06_angstrom": {"start": {"H233": [-1.18, 0.23, 0.98], "H232": [0.71, 0.79, -0.32], "Si8": [0.07, 1.21, 0.93], "Si9": [-1.62, -1.31, 0.87], "O169": [1.1, -0.9, -2.24], "O192": [-1.67, 0.8, -1.88], "O184": [-2.34, -1.34, -0.58], "O200": [2.74, -0.79, -0.21], "Si144": [2.02, -1.79, -1.25], "O174": [1.02, -2.79, -0.45], "Si7": [0.03, -2.93, 0.86], "Si146": [-2.43, -0.62, -2.04], "Si19": [1.19, 0.97, 2.95], "Si4": [-1.37, 3.05, 0.81], "O219": [2.64, 2.67, -0.19], "O216": [-2.08, 3.09, -0.67], "Si152": [-2.2, 2.32, -2.1], "O196": [0.99, 3.26, -2.21], "Ge17": [-2.96, -1.04, 2.82], "Si18": [1.16, -2.89, 2.91], "Si135": [2.04, 3.84, -1.13], "Si6": [3.74, 2.83, 1.06], "Si15": [2.51, 2.89, 3.01], "Si13": [-2.86, 2.9, 2.7], "Si1": [-1.39, -4.82, 0.73], "O221": [-2.2, -4.92, -0.71], "H125": [2.81, -4.77, -0.08]}, "top, those over 0.1 Å from the start": {"H233": [0.0, 0.0, 0.0], "H232": [0.72, 0.93, -0.1], "Si8": [-0.22, 1.05, 1.14], "Si9": [-1.43, -1.12, 0.84], "O184": [-2.27, -1.26, -0.56], "Ge17": [-2.87, -0.97, 2.78]}, "end, those over 0.1 Å from the start": {"H233": [0.49, 0.81, -0.54], "H232": [1.09, 1.12, -0.13], "Si8": [-0.32, 0.93, 1.13], "Si9": [-1.44, -1.12, 0.84], "Ge17": [-2.88, -1.0, 2.78]}}, "other_routes_in_r²SCAN": ["Its top lies 0.01 eV over the given one's.", "Its top lies 0.02 eV over the given one's."], "run_times": ["r²SCAN relaxation in our DFT code (231 atoms): 51 s on 16 vCPUs (AMD EPYC).", "r²SCAN single point with a search for lower states in our DFT code, 5 runs (230 to 232 atoms): 155 to 400 s each on 16 vCPUs (AMD EPYC, Intel Xeon).", "sketches of the reaction's routes from a model of springs: 3 s on 2 vCPUs (Intel Xeon).", "searches for saddles and their ends with a learned potential, and not DFT (232 atoms): 54 s on one shared H100.", "r²SCAN single point in our DFT code, 3 runs (232 atoms): 36 to 100 s each on 16 vCPUs (AMD EPYC 9755, AMD EPYC 9R45, Intel Xeon 6975P-C).", "r²SCAN relaxation of a reaction's end in our DFT code, 7 runs (230 to 232 atoms): 95 to 185 s each on 16 vCPUs (AMD EPYC, AMD EPYC 9755, Intel Xeon).", "r²SCAN elastic band in our DFT code, 3 runs (232 atoms): 688 to 1,571 s each on 16 vCPUs (Intel Xeon).", "HSE06 relaxation in our DFT code (231 atoms): 279 s on 16 vCPUs (AMD EPYC).", "HSE06 single point with a search for lower states in our DFT code, 2 runs (230 to 231 atoms): 30 to 31 s each on one H200.", "HSE06 relaxation of a reaction's end in our DFT code, 2 runs (232 atoms): 230 to 500 s each on 16 vCPUs (AMD EPYC, Intel Xeon).", "HSE06 elastic band in our DFT code (232 atoms): 2,844 s on 32 vCPUs (Intel Xeon).", "HSE06 single point with a search for lower states in our DFT code, 3 runs (232 atoms): 33 to 35 s each on one H100.", "HSE06 relaxation of a reaction's end in our DFT code (230 atoms): 19 s on one H200.", "HISS single point with a search for lower states in our DFT code, 3 runs (232 atoms): 49 s each on one H100.", "HISS single point with a search for lower states in our DFT code, 2 runs (230 to 231 atoms): 48 to 55 s each on one H200.", "r²SCAN displacements of hydrogen in our DFT code, 3 runs (232 atoms): 359 to 607 s each on 16 vCPUs (Intel Xeon)."]}